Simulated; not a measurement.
{"formula": "Bi4GeTe7", "space_group": "P-3m1", "property": "relaxed structure and ground state", "method": {"name": "revPBE+D3", "program": "dft", "in_general": "The crystal is relaxed with density functional theory in a plane-wave PAW code, using revPBE+D3, with spin. That is revPBE, a GGA functional, with the D3(BJ) correction for dispersion forces. DFT starts from a learned potential's guess (PET-MAD or PET-OMat) where that lies near the starting structure, and from the starting structure too where the guess goes far. A few collinear magnetic orders are tried wherever a moment survives, and the relaxation keeps the starting symmetry unless such an order lowers it. All this is at 0 K, for perfectly ordered crystals, without zero-point energy, spin–orbit coupling or a Hubbard U.", "caveats": ["Spin–orbit coupling, which is left out, may narrow or close this gap. In our tests on 266 insulators with bismuth, pooled over methods from PBE and r²SCAN to hybrids and G₀W₀, it took 0.45 eV off the gap in the median, and up to 1.7.", "The real crystal has Ge and Bi partly mixed. This is an ordered model of it."]}, "values": {"volume_Å3_per_atom": 31.53, "density_g_per_cm3": 7.91, "formation_energy_eV_per_atom": -0.212, "band_gap_eV": 0.37, "least_direct_gap_eV": 0.37, "magnetic_order": "none"}, "structure": {"cell": {"a": 4.318, "c": 23.432}, "sites": [["Bi", "2d", "1/3", "2/3", 0.1564], ["Bi", "2d", "1/3", "2/3", 0.4133], ["Ge", "1a", 0, 0, 0], ["Te", "1b", 0, 0, 0.5], ["Te", "2c", 0, 0, 0.2314], ["Te", "2d", "1/3", "2/3", 0.6618], ["Te", "2d", "1/3", "2/3", 0.9313]], "relaxed_in": "revPBE+D3", "starting_structure": "a calculated one from the Materials Project", "before_relaxation": {"space_group": "P-3m1", "cell": {"a": 4.383, "c": 24.914}, "sites": [["Bi", "2d", "1/3", "2/3", 0.1505], ["Bi", "2d", "1/3", "2/3", 0.4173], ["Ge", "1a", 0, 0, 0], ["Te", "1b", 0, 0, 0.5], ["Te", "2c", 0, 0, 0.2199], ["Te", "2d", "1/3", "2/3", 0.652], ["Te", "2d", "1/3", "2/3", 0.9335]]}}, "notes_on_the_results": {"notes": ["Relaxed Bi₄GeTe₇: space group P-3m1, 12 atoms in the primitive cell, 31.53 Å³ per atom, 7.91 g/cm³", "Neighbours: Bi1 and Bi2 have 6 Te at 3.05 to 3.23 Å [BiTe₆ octahedron, angles 84 to 93°]. Ge has 6 Te at 2.97 Å [GeTe₆ octahedron, angles 87 to 93°]. Te1 has 6 Bi at 3.22 Å. Te2 and Te3 have 3 Bi at 3.05 Å. Te4 has 3 Ge at 2.97 Å and 3 Bi at 3.23 Å.", "The strongest bonds, judged by their lengths, form layers, and the shortest contact between those is Te–Te at 3.53 Å.", "Formation energy: −0.212 eV per atom, from rhombohedral Bi (space group R-3m), Ge (space group Fd-3m) and trigonal Te (space group P3_121).", "Magnetism: no moments survive from a start with parallel spins.", "Band gap (revPBE+D3): 0.37 eV, direct, at A. Spin–orbit coupling, which is left out, may narrow or close this gap. In our tests on 266 insulators with bismuth, pooled over methods from PBE and r²SCAN to hybrids and G₀W₀, it took 0.45 eV off the gap in the median, and up to 1.7."]}, "run_times": {"this_calculation": ["revPBE+D3 single point, 3 runs (12 atoms): from 6 s (36 k-points, light settings) to 10 s (27 k-points, spin-polarised) on 4 vCPUs (AMD EPYC), summing to 23 s.", "revPBE+D3 relaxation, 2 runs (12 atoms, 98 k-points): 28 s (3 steps) and 34 s (8 steps) on 4 vCPUs (AMD EPYC).", "revPBE+D3 relaxation (12 atoms, 144 k-points, 5 steps): 12 s on 16 vCPUs (AMD EPYC).", "revPBE+D3 single point with band energies, 3 runs (12 atoms, 98 k-points): from 9 s (bands at 3 k-points) to 27 s (bands at 72 k-points) on 4 vCPUs (AMD EPYC), summing to 49 s.", "s-dftd3, D3 dispersion energies at several volumes (12 atoms): 1 s on 4 vCPUs (AMD EPYC).", "Together these used 12 vCPU-minutes."]}}